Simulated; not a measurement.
{"molecule": "Sn(CH2Ph)Cl3", "what": "The cross section and rate for the ionisation of (benzyl)trichlorotin by electrons, with its polarisability, in the gas", "formula": "C7H7Cl3Sn", "ligands": {"CH2Ph": "benzyl"}, "about": "Each species is calculated as one molecule in vacuum, in its lowest form found. Molecules are chosen to fill series, and some have never been made.", "series": ["The ions of M(CH2Ph)Cl3, in the gas", "The ions of SnCl3X, in the gas"], "method": {"structure": "The lowest form found of the neutral, a singlet, from starts that the learned potential OrbMol-v2 proposed. It was relaxed in ωB97X-D3(BJ), in PySCF.", "cross_section": "The binary-encounter-Bethe (BEB) model of Kim and Rudd (Phys. Rev. A 50, 3954), a formula with no fitted constant, on the binding and kinetic energies of Hartree–Fock orbitals from PySCF 2.15.1. Those are in def2-TZVP. The level with the largest share (98%) of the orbital that ωB97X-D3(BJ)'s ion lacks is moved to ωB97M-V's vertical ionisation energy, as is any that lies above that, and the others keep Hartree–Fock's energies, which are often too deep. The rates depend strongly on those levels, so they're rougher than the peak. It's the total over all the ions that a collision gives, but leaves out excitation followed by autoionisation. Orbitals of like energies are listed together. Atoms beyond Ne have that basis uncontracted, and SBKJC core potentials, after Huo and Kim (Chem. Phys. Lett. 319, 576). Ionisation from those cores is left out.", "on_G₀W₀'s_levels": "The same sum, on ωB97X-D3(BJ)'s orbitals in that basis, with their binding energies from PySCF's G₀W₀ (density-fitted, by analytic continuation), and with no level moved. Each estimates a band of the photoelectron spectrum, without spin–orbit coupling, though beyond about 20 eV a real band often breaks up into satellites. Levels that DFT puts deeper than 40 eV only keep DFT's energies, and are marked so. A level's make-up is Löwdin's, in the free atoms' orbitals.", "dipole_and_polarisability": "ωB97M-V without its VV10 term, in PySCF, with all electrons in x2c-TZVPPall and diffuse functions. The polarisability is the electronic part alone, from the dipole in small static fields."}, "checks_against_measurements": ["On 13 measured peak cross sections of main-group molecules (etchants, CO2 and halides of Si, Ga, Ge and Sn), BEB on Hartree–Fock's levels is off by a mean of 1.54 Å² (20.6%), and it misses the limits that were set beforehand (20% in values, 50% in their differences, and 85% of those with the right sign). Its mean signed error is -9.8%, and its largest is 3.71 Å². Its differences between related molecules are 38% off, and 10 of the 11 that are clearly not zero have the right sign. On those 13, BEB on G₀W₀'s levels is off by 22.7%, and misses the limits too. On 7 more (alcohols, oxides of nitrogen and C2H2), which are too few to judge, the two are off by 12.5% and 20.6%, or 16.1% and 19.5% with a rough value for SiMe4.", "The rates, and the cross sections away from the peak, aren't checked.", "On 240 measured photoelectron bands up to 20 eV, of 50 small closed-shell molecules with no metal (matched in order), G₀W₀ is off by a mean of 0.24 eV (1.6%) and at most 1.0 eV, which passes the limit of 3% that was set beforehand. On 58 measured first bands of closed shells, many with heavy atoms, G₀W₀ is off by a mean of 0.15 eV (1.3%) and at most 0.5 eV, which passes the limit of 3% that was set beforehand. Radicals' aren't checked.", "On 16 measured polarisabilities (of hydrides, halides, three metallocenes and OsO4), ωB97M-V is off by a mean of 0.31 Å³ (3.6%), which passes the limit of 6% that was set beforehand, as do its trends. It had no case like this one, so this counts as unchecked."], "vertical_ionisation_energy_eV": {"ωB97M-V": 8.94, "PBE0-D3(BJ)": 8.83, "r²SCAN-D4": 8.72, "B2GP-PLYP-D3(BJ)": 9.0}, "Hartree–Fock_orbitals_[binding_eV,kinetic_eV,electrons]": [[9.1, 28.9, 2, "moved to the ionisation energy"], [9.5, 28.1, 2], [12.2, 26.1, 2], [12.6, 23.8, 6], [13.0, 22.5, 4], [13.6, 22.8, 2], [13.8, 36.9, 4], [14.3, 21.7, 4], [14.9, 23.2, 2], [15.8, 31.9, 2], [16.2, 32.6, 4], [17.8, 34.2, 4], [18.1, 17.4, 2], [19.3, 26.3, 2], [22.1, 38.3, 2], [22.9, 38.1, 2], [25.9, 38.5, 2], [27.9, 42.1, 2], [29.0, 38.7, 2], [29.3, 14.7, 4], [30.1, 13.7, 2], [31.8, 38.8, 2], [306.3, 435.9, 14]], "BEB_cross_section_Å²": {"10 eV": 0.268, "12 eV": 0.971, "15 eV": 3.46, "20 eV": 9.41, "30 eV": 18.0, "50 eV": 25.1, "70 eV": 26.5, "100 eV": 25.6, "200 eV": 20.0, "500 eV": 11.6, "1000 eV": 6.98}, "its_peak": {"eV": 72, "Å²": 26.5}, "BEB_rate_coefficient_for_Maxwellian_electrons_m³_per_s": {"kT = 2 eV": {"value": 6.3e-16, "with_the_methods'_highest_and_lowest_ionisation_energies": [6.2e-16, 6.7e-16]}, "kT = 3 eV": {"value": 5.1e-15, "with_the_methods'_highest_and_lowest_ionisation_energies": [5e-15, 5.2e-15]}, "kT = 5 eV": {"value": 3.4e-14, "with_the_methods'_highest_and_lowest_ionisation_energies": [3.4e-14, 3.4e-14]}, "kT = 10 eV": {"value": 1.8e-13, "with_the_methods'_highest_and_lowest_ionisation_energies": [1.8e-13, 1.8e-13]}}, "on_G₀W₀'s_levels": {"G₀W₀_levels_[binding_eV,kinetic_eV,electrons,make-up]": [[9.1, 30.8, 2, "88% C 2p"], [9.5, 30.1, 2, "97% C 2p"], [11.5, 27.0, 2, "58% Cl 3p, 38% C 2p"], [11.8, 24.1, 6, "98% Cl 3p"], [12.2, 22.7, 4, "98% Cl 3p"], [12.6, 23.6, 2, "53% C 2p, 33% Cl 3p"], [12.6, 37.8, 4, "68% C 2p, 24% H 1s"], [13.5, 22.1, 4, "76% Cl 3p"], [13.7, 25.4, 2, "68% C 2p"], [14.5, 32.4, 4, "69% C 2p, 20% H 1s"], [14.8, 33.2, 2, "72% C 2p, 22% H 1s"], [16.0, 34.4, 4, "62% C 2p, 24% H 1s"], [16.8, 18.7, 2, "35% Cl 3p, 24% Sn 5s"], [17.4, 25.6, 2, "59% C 2p, 22% H 1s"], [19.5, 38.8, 2, "51% C 2p, 28% C 2s"], [20.1, 38.6, 2, "53% C 2p, 29% C 2s"], [22.3, 39.5, 2, "48% C 2s, 28% C 2p"], [23.8, 42.9, 2, "59% C 2s, 27% C 2p"], [24.7, 14.8, 4, "88% Cl 3s"], [24.7, 39.2, 2, "58% C 2s, 24% C 2p"], [25.5, 13.7, 2, "77% Cl 3s"], [26.9, 39.1, 2, "73% C 2s"], [280.2, 435.4, 14, "99% C 1s", "DFT's"]], "BEB_cross_section_Å²": {"10 eV": 0.23, "12 eV": 1.02, "15 eV": 4.65, "20 eV": 11.7, "30 eV": 21.4, "50 eV": 28.9, "70 eV": 30.1, "100 eV": 28.8, "200 eV": 22.3, "500 eV": 12.8, "1000 eV": 7.69}, "its_peak": {"eV": 69, "Å²": 30.1}, "BEB_rate_coefficient_for_Maxwellian_electrons_m³_per_s": {"kT = 2 eV": 7.5e-16, "kT = 3 eV": 6.3e-15, "kT = 5 eV": 4.1e-14, "kT = 10 eV": 2.2e-13}, "agreement": "Its first level, at 9.07 eV, is 1% above ωB97M-V's vertical ionisation energy. Its peak is 14% above that on Hartree–Fock's levels, and its rate at kT = 3 eV is 24% above theirs."}, "in_ωB97M-V": {"dipole_moment_D": 3.39, "mean_polarisability_Å³": 24.1}, "atoms_in_ωB97X-D3(BJ)_Å": "Sn 0.000 0.000 0.000; C -2.501 1.030 -2.563; C -2.650 1.083 -3.949; C -1.756 1.826 -4.723; C -0.713 2.516 -4.103; C -0.565 2.464 -2.716; C -1.461 1.726 -1.931; C -1.275 1.634 -0.440; H -3.199 0.439 -1.963; H -3.468 0.538 -4.427; H -1.872 1.865 -5.810; H -0.008 3.099 -4.701; H 0.260 3.000 -2.237; H -2.218 1.451 0.095; H -0.798 2.529 -0.016; Cl 0.310 -0.326 2.257; Cl 2.083 0.299 -0.921; Cl -0.841 -1.960 -0.851", "run_times": ["ωB97X-D3(BJ) relaxations of a neutral species, with its vibrations, and its single points in four functionals and with spin–orbit coupling, and its ions at that structure, its Hartree–Fock orbitals and its dipole in small fields, in PySCF (18 atoms): 1,141 s on 16 vCPUs (AMD EPYC).", "ωB97X-D3(BJ) single points of a neutral and its cation, with the neutral's Hartree–Fock orbitals and G0W0 levels, in PySCF (18 atoms): 279 s on 16 vCPUs (Intel Xeon)."]}